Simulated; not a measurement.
{"formula": "C9H14F6N3P", "space_group": "P-1", "property": "effective masses", "method": {"name": "r²SCAN+rVV10 without spin–orbit coupling or phonons, as the bare bands' conductivity masses, averaged over each edge's carriers at 300 K", "program": "The DFT code and BoltzTraP2 26.3.1"}, "notes": ["A carrier's mass is the harmonic mean over directions.", "The distance to the next band is the least at one k-point, among the states within 0.1 eV of the edge.", "A density-of-states mass gives the effective density of states at 300 K, and can lie under the conductivity mass where a band isn't parabolic.", "Values are capped at 50 mₑ. A heavier mass is only rough, and the interpolation's noise can make it far too light.", "Coordinates of k are in the reciprocal axes of the conventional cell.", "The remaining notes are on the crystal's structure and ground state.", "In a crystal of molecules, the gap in r²SCAN+rVV10 was typically 35 to 45% narrower than by G₀W₀ in our tests."], "caution": "Some of these results are doubtful; see the notes after them.", "structure": {"cell": {"a": 8.34, "b": 8.661, "c": 9.305, "alpha": 74.78, "beta": 66.64, "gamma": 77.41}, "sites": [["C", "2i", 0.0921, 0.2022, 0.2786], ["C", "2i", 0.0773, 0.8547, 0.6288], ["C", "2i", 0.1213, 0.2489, 0.1005], ["C", "2i", 0.3043, 0.2986, 0.0032], ["C", "2i", 0.2977, 0.5012, 0.7553], ["C", "2i", 0.3054, 0.4918, 0.6092], ["C", "2i", 0.3494, 0.2424, 0.7408], ["C", "2i", 0.358, 0.262, 0.4691], ["C", "2i", 0.385, 0.0654, 0.7766], ["H", "2i", 0.0236, 0.3497, 0.0797], ["H", "2i", 0.1041, 0.1477, 0.0609], ["H", "2i", 0.0955, 0.3058, 0.3234], ["H", "2i", 0.1929, 0.1053, 0.3014], ["H", "2i", 0.2625, 0.1776, 0.5089], ["H", "2i", 0.2779, 0.6025, 0.8099], ["H", "2i", 0.2866, 0.0117, 0.7628], ["H", "2i", 0.2899, 0.5835, 0.5103], ["H", "2i", 0.324, 0.4021, 0.0374], ["H", "2i", 0.3358, 0.3601, 0.376], ["H", "2i", 0.382, 0.0216, 0.8981], ["H", "2i", 0.4081, 0.2009, 0.016], ["H", "2i", 0.491, 0.1991, 0.4253], ["H", "2i", 0.5148, 0.0271, 0.6934], ["P", "2i", 0.1751, 0.7282, 0.1748], ["N", "2i", 0.2145, 0.8966, 0.5576], ["N", "2i", 0.325, 0.3454, 0.835], ["N", "2i", 0.3378, 0.3307, 0.6029], ["F", "2i", 0.0256, 0.8707, 0.1437], ["F", "2i", 0.0654, 0.5955, 0.1746], ["F", "2i", 0.0743, 0.7118, 0.3653], ["F", "2i", 0.2784, 0.7418, 0.9837], ["F", "2i", 0.2876, 0.8602, 0.1733], ["F", "2i", 0.3271, 0.5851, 0.2052]], "relaxed_in": "r²SCAN+rVV10", "starting_structure": "a measured one from the Crystallography Open Database"}, "values": {"electron_mass_mₑ": 2.4, "electron_masses_by_direction_mₑ": {"at 26° from [10−1]": 1.3, "at 19° from [1−11]": 3.2, "at 12° from [110]": 4.7}, "electron_density_of_states_mass_mₑ": 2.5, "effective_density_of_conduction_states_at_300_K_per_cm3": 1e+20, "conduction_bottom_at": "zone-boundary point k = (0, 0, 0.5)", "distance_to_the_next_conduction_band_eV": 0.15, "hole_mass_mₑ": 27, "hole_masses_by_direction_mₑ": {"at 11° from [10−1]": 11, "at 15° from the normal to the ac plane": "over 50", "at 11° from [101]": "over 50"}, "hole_density_of_states_mass_mₑ": 12, "effective_density_of_valence_states_at_300_K_per_cm3": 1e+21, "valence_top_at": "zone-boundary point k = (0, 0.5, 0.5)", "distance_to_the_next_valence_band_eV": 0.22}, "ground_state": {"method": "r²SCAN+rVV10", "program": "dft", "energy_above_hull_meV_per_atom": 149, "magnetic_order": "none"}, "notes_on_the_results": {"notes": ["Holes, whose edge lies at the zone-boundary point k = (0, 0.5, 0.5): 10.7 mₑ at 11° from [10−1], 75 at 15° from the normal to the ac plane and 160 at 11° from [101], with a harmonic mean of 26.6. Their density-of-states mass, with all bands and valleys, is 12.0 mₑ. At the edge's own wavevector, the next band lies 0.33 eV lower. Among the states within 0.1 eV of the edge, that vertical distance falls to about 0.22 eV.", "The remaining notes are on the crystal's structure and ground state.", "Its volume ends 9% smaller than in the measured structure from which it began. The calculation leaves out thermal and zero-point expansion."], "on_the_method": {"known_error": "We have no test on crystals of molecules or on bands as narrow as its holes', whose masses depend strongly on the functional, and whose real carriers often hop as small polarons."}}, "run_times": {"this_property": ["r²SCAN+rVV10 single point with band energies, 5 runs (66 atoms, 3×3×3 k-mesh): from 35 s (bands at 51 k-points) to 1.8 min (bands at 320 k-points) on 16 vCPUs, summing to 5.2 min.", "BoltzTraP2, band interpolation and Boltzmann transport (66 atoms, 4 bands, 375 irreducible k-points): 4 s on 4 vCPUs (Intel Xeon).", "Together these used 84 vCPU-minutes."]}}